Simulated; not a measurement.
{"property": "core-level binding energies and their shifts (XPS)", "molecule": "InBr3", "molecule_name": "indium tribromide", "structure_from": "One conformer of a single free molecule, which r²SCAN+rVV10 in our DFT code relaxed from the learned potential OrbMol's. Some such vapours are largely dimers, and some of these compounds may never have been made.", "series": ["Core levels of compounds of In, as free molecules, changing the ligands", "Core levels of the compounds MBr3, as free molecules, changing the central atom M"], "definition": "A binding energy is the energy that takes one electron out of that atom's core shell, with the other electrons relaxed and the nuclei held, as in the main line of an X-ray photoelectron spectrum (XPS). It counts from the vacuum level. A shift is this line less the other, so that a positive one is a higher binding energy. Its initial-state part is the change in the depth of the shell's Kohn–Sham level without a hole, and its final-state part is the rest, which is negative where the hole is better screened. Satellites, multiplets and vibrations are left out.", "method": "Plane-wave PAW DFT in VASP 6.6.1, in r²SCAN, HSE06, RPBE and PBEsol, all on that one structure, with a cutoff of 450 eV, real-space projectors, Gaussian smearing of 0.05 eV and a cube 15 Å wide, with the Coulomb kernel cut off. The PAW files are In_d and Br_GW. Each energy is the difference of two self-consistent total energies, with and without the hole (ΔSCF). The hole is spherical and has no spin, and the rest of the core is frozen. The runs have no spin. The electron leaves the molecule. With a hole the bands' fillings are held, with few or no empty bands, so VASP's warnings of too few bands and of their order are expected. The energy is minimised until a step gains under 3 meV, or for at most 40 steps (twice, if those still gain over 30), in PBEsol from the ground state's orbitals, and then in each other functional from the last one's. That aims at the state which grows out of the ground state, though where the hole pulls an empty level down, electrons can drift into it. Charges are Bader's, from critic2, and count the hole's own. They're only a rough guide to a shift, since a hole makes its atom's basin swell, and the border between two atoms of one element moves easily.", "scale": "The calculation gives only differences, so each functional is made to match one measured line of each element, which no shift depends on: In 3d5/2 at 443.9 eV from the Fermi level in indium (as given by the X-Ray Data Booklet), with HSE06 made to match r²SCAN on InMe3 gas instead; Br 3d5/2 at 77.36 eV in HBr gas (as given by Beach, 1985). ", "known_errors": "Our lab check was on free molecules. r²SCAN missed 90 measured shifts between two gases or two atoms of one by 0.14 eV on average, or 7% of their mean size (HSE06 by 0.16 eV, RPBE by 0.21 eV and PBEsol by 0.17 eV), and by 0.8 at most, and had the right sign in 86 of the 86 of 0.2 eV or more. That met our own marks. It didn't cover all of this molecule's elements. The scale of In is set in a metallic crystal, and carries over to other materials less well. On such scales r²SCAN's binding energies of gases were off from measurements by -0.1 to +0.1 eV for Sn, -1.2 to -0.3 eV for Ti, -1.1 to -0.3 eV for Cr, +0.3 to +0.4 eV for Fe and +0.2 to +0.9 eV for Co (at most 0.3%), and no other element was tested. A distance between such a line and another element's has that error too, and shifts between like compounds should be surer. On the molecules by which we chose the PAW files, r²SCAN's shifts differed on average from those of all-electron PySCF, whose whole core relaxes, by 0.04 eV for In (2%; 3 molecules; 0.08 eV in the final-state part alone) and 0.08 eV for Br (3%; 4 molecules; 0.01 eV in the final-state part alone). A line also depends on its structure: bonds 0.02 Å shorter moved one molecule's Hf 4f by 0.22 eV.", "second_code": "PySCF repeated the shifts on the same structures, also with a spherical hole that has no spin, but always in the line's own shell, and with the whole core relaxed. Its r²SCAN has all electrons, scalar relativity (X2C), and Dyall's triple-zeta basis, with its core functions on the hole's atom. That missed 84 of our check's measured shifts by 0.14 eV on average, or 7%, where VASP's r²SCAN missed them by 0.13.", "lines": [{"line": "In 3d5/2", "atom": "In1", "which_is": "In bonded to 3 Br", "atoms_like_it_with_itself": 1, "bond_lengths_ang": {"Br": [2.44, 2.44, 2.44]}, "binding_energy_eV": {"r²SCAN": 452.93, "HSE06": 452.97, "RPBE": 452.66, "PBEsol": 452.78}, "shifts": [{"from": "free InMe3's In bonded to 3 C", "eV": {"r²SCAN": 2.44, "HSE06": 2.47, "RPBE": 2.26, "PBEsol": 2.27}, "initial-state_part_in_r²SCAN_eV": 2.63, "final-state_part_in_r²SCAN_eV": -0.19}], "that_shift_in_PySCF": {"eV": {"r²SCAN": 2.43}}, "in_r²SCAN": {"bader_charge_without_and_with_the_hole_e": [1.38, 1.66]}}, {"line": "Br 3d5/2", "atom": "Br2", "which_is": "Br bonded to In", "atoms_like_it_with_itself": 3, "bond_lengths_ang": {"In": [2.44]}, "binding_energy_eV": {"r²SCAN": 76.06, "HSE06": 76.07, "RPBE": 75.99, "PBEsol": 76.09}, "shifts": [{"from": "free HBr's Br bonded to H", "eV": {"r²SCAN": -1.3, "HSE06": -1.29, "RPBE": -1.37, "PBEsol": -1.27}, "initial-state_part_in_r²SCAN_eV": 0.01, "final-state_part_in_r²SCAN_eV": -1.31}], "that_shift_in_PySCF": {"eV": {"r²SCAN": -1.25}}, "in_r²SCAN": {"bader_charge_without_and_with_the_hole_e": [-0.46, 0.19]}}], "agreement_of_the_functionals": {"shifts_whose_sign_they_agree_on": 2, "shifts_whose_sign_they_disagree_on": 0, "their_mean_span": "0.15 eV, or 8% of the shifts' mean size"}, "structure": {"about": "In Å. The atoms with lines are numbered.", "atoms": ["In1 0.00 0.00 0.00", "Br2 1.27 -0.06 2.08", "Br -2.32 -0.75 -0.04", "Br 1.05 0.81 -2.04"]}, "run_times": ["a molecule's ground state and core hole in PySCF, in r²SCAN, 2 runs (4 atoms): 55 to 70 s each on 16 vCPUs (AMD EPYC, Intel Xeon)."]}